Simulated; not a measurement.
{"fragment": "SiCl2OC(CH3)(CHC(CH3)(O))", "formula": "SiC5H7O2Cl2", "face": "IrSi(011)", "about": "Part of a network of reactions for the thermal atomic layer deposition of IrSi on itself. The slab was cut from the crystal at rev-vdW-DF2's lattice (a = 5.556, b = 3.295, c = 6.265 Å), and is 7.4 Å thick, with its lowest 50% of atoms held and Si outermost. In rev-vdW-DF2 it had the lowest surface energy, by only 1 to 3%, of 38 endings of 9 low-index faces that aren't polar, each in its smallest cell, at chemical potentials midway between those of the film's equilibria with its two neighbouring solids. In rev-vdW-DF2's tests of this slab with Cl, CO and an adatom, a finer k-mesh than the energies' moved an energy of adsorption by up to 0.03 eV (1.6%), and more held layers by 0.07 eV (4.1%), where the percentages are of those energies' mean size.", "method": "Plane-wave PAW DFT. rev-vdW-DF2 made the structures and vibrations, from starts that learned potentials proposed, and r²SCAN+rVV10, optB88-vdW and RPBE are single points on those structures. optB88-vdW is close kin to rev-vdW-DF2, so their agreement shows little, and RPBE has no dispersion, so it binds large fragments too weakly. A star marks what is adsorbed. Each fragment is alone in its cell on a clean face, where a film that grows is crowded and rough. Energies are electronic, with no zero-point energy unless they say so. The slab is Ir48Si48, with its lowest 48 atoms held, in a cell of 1.57 nm² by 25 Å, with a dipole correction. Its k-mesh is 2×2 shifted for structures and 2×2 shifted for energies, which are extrapolated from a Gaussian smearing of 0.2 eV. Each energy had a search for lower electronic states. rev-vdW-DF2's also tested for a magnet, and the other methods have spin only where it found one. Free molecules and solids were relaxed in rev-vdW-DF2 too, in cells and meshes of their own, and each method has one cutoff for them and the slab. Atoms count as bonded within 1.22 times the sum of their covalent radii plus 0.1 Å, and hollows of different stacking aren't told apart. Wavenumbers are with the slab held still, so by the reduced mass the stretch of a bond to one of its atoms is too low, by up to about half where that atom is much the lighter.", "search": "The learned potential PET-MAD relaxed 112 starts, which were made by docking it at random sites. It then tried 96 changes to the lowest. Another learned potential relaxed 144 more starts. DFT relaxed 4 of the proposed structures.", "known_errors": ["Against 9 binding energies of H, O and small molecules on Ru, Rh and Ir, derived from measurements, the mean absolute error was 0.33 eV (29% of the mean size) in rev-vdW-DF2, 0.49 (43%) in r²SCAN+rVV10, 0.33 (29%) in optB88-vdW and 0.29 (25%) in RPBE. In rev-vdW-DF2, all of them were too strong. RPBE's error is mostly that of NH₃ and two alkanes, which it binds too weakly or not at all. In rev-vdW-DF2, 7 differences between them of over 0.2 eV (0.61 on average) were 25% off, and 100% had the right sign. So rev-vdW-DF2 missed our pass mark (0.2 eV and 25%, with differences under 50% off and 85% right in sign). Trends between faces are barely tested. No measured case had a halogen, a precursor or a large ligand, or was on Mo or a compound.", "A random 75 early fragments were searched again, about three times as hard and from another seed. In rev-vdW-DF2 that found a state over 0.1 eV lower (3% of a mean formation energy) in 6 of them, by at most 0.8 eV. The larger ones among them had had about 50 to 65 starts on PET-MAD, where later ones have 112."], "first_starts_that_became_something_else_on_PET-MAD": {"SiClOC(CH3)(CHC(CH3)(O))* + Cl*": 28, "cyclo[C(CH3)CHC(CH3)OSiClO]* + Cl*": 6, "CH3CCHC(CH3)O* + SiCl2O*": 5, "cyclo[C(CH3)CHC(CH3)OSiCl2O]*": 2, "others": 3}, "formation_energy_eV": {"reaction": "5 CH4(g) + 2 H2O(g) + SiH4(g) + 2 HCl(g) → SiCl2OC(CH3)(CHC(CH3)(O))* + 11.5 H2(g)", "rev-vdW-DF2": 0.43, "r²SCAN+rVV10": 0.59, "optB88-vdW": 0.22, "RPBE": 3.59, "range": "3.37 eV, 279% of their mean size (0.37 eV without RPBE)", "signs": "agree"}, "in_rev-vdW-DF2": {"bonded": "O to 1 Si; C to 1 Si; Si to 1 Ir and 1 Si; Cl to 1 Si", "bonds_to_the_slab_Å": {"O6–Si(s)": [1.7], "C9–Si(s)": [2.01], "Si15–Ir(s)": [2.29], "Si15–Si(s)": [2.9], "Cl17–Si(s)": [2.29]}, "own_bonds_Å": {"C1–C5": 1.49, "C5–O6": 1.39, "C5–C7": 1.35, "C7–C9": 1.48, "C9–C10": 1.52, "C9–O14": 1.45, "O14–Si15": 1.64, "Si15–Cl16": 2.07, "Si15–Cl17": 2.32}, "bader_charge_e": -1.16, "bader_charges_e": {"C1": 0.03, "C5": 0.46, "O6": -1.31, "C7": -0.04, "C9": -0.06, "C10": 0.03, "O14": -1.32, "Si15": 2.36, "Cl16": -0.73, "Cl17": -0.71}, "work_function_eV": {"clean": 4.95, "with_it": 4.94}, "d_band_centre_of_the_bonded_atoms_when_clean_eV": -2.08, "largest_move_of_a_slab_atom_Å": 0.27, "poses_and_their_eV_above_it_on_the_structures_mesh": [["O to 1 Si; C to 1 Si; Si to 1 Ir and 1 Si; Cl to 1 Si", 0.0], ["O to 1 Si; C to 1 Si; Si to 1 Ir", 0.1], ["O to 1 Si; C to 1 Ir; C to 1 Si; Si to 1 Ir; Cl to 1 Si", 0.16]], "structure_Å": "C1 0.00 0.00 3.00; H2 0.59 0.70 3.60; H3 -0.43 0.58 2.16; H4 -0.80 -0.41 3.61; C5 0.91 -1.05 2.46; O6 2.05 -0.51 1.87; C7 0.77 -2.39 2.38; H8 1.67 -2.92 2.04; C9 -0.45 -3.22 2.26; C10 -1.75 -2.79 2.90; H11 -2.11 -1.84 2.48; H12 -1.64 -2.69 3.99; H13 -2.52 -3.55 2.70; O14 -0.11 -4.55 2.72; Si15 0.28 -5.79 1.72; Cl16 1.71 -6.86 2.75; Cl17 -1.56 -7.08 2.31; Si(s) 2.02 -0.71 0.18; Si(s) -0.57 -3.26 0.25; Ir(s) 0.13 -5.53 -0.55; Si(s) -1.89 -6.76 0.06"}, "doubts": ["Some of these results are doubtful; see the notes after them."], "notes_on_the_results": {"doubts": ["In DFT 1 of its 4 starts didn't stay whole, and the lowest of those became SiClOC(CH3)(CHC(CH3)(O))* + Cl*, so this minimum may be a high and short-lived one, whose energy is no guide to how strongly the face binds it."]}, "run_times": ["a search for a fragment's poses with the learned potential PET-MAD (113 atoms): 1,354 s on 16 vCPUs (Intel Xeon).", "relaxations with a learned potential, and not DFT (113 atoms): 29 s on one shared H100.", "rev-vdW-DF2 relaxation of a slab, 5 runs (96 to 113 atoms): 55 to 338 s each on 16 vCPUs (AMD EPYC, Intel Xeon).", "rev-vdW-DF2 single point on a slab, with a search for lower electronic states, 4 runs (96 to 113 atoms): 29 to 394 s each on 16 vCPUs (AMD EPYC, Intel Xeon).", "r²SCAN+rVV10 single point on a slab, with a search for lower electronic states, 2 runs (96 to 113 atoms): 116 to 441 s each on 16 vCPUs (AMD EPYC, Intel Xeon).", "optB88-vdW single point on a slab, with a search for lower electronic states, 2 runs (96 to 113 atoms): 31 to 142 s each on 16 vCPUs (AMD EPYC, Intel Xeon).", "RPBE single point on a slab, with a search for lower electronic states, 2 runs (96 to 113 atoms): 21 to 38 s each on 16 vCPUs (AMD EPYC).", "rev-vdW-DF2 force constants of an adsorbate by finite differences in the DFT code, 3 runs (113 atoms): 1,012 to 3,087 s each on 16 vCPUs (AMD EPYC, Intel Xeon)."]}